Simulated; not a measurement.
{"formula": "Y4Ir2InGe4", "space_group": "C2/m", "property": "relaxed structure and formation energy", "method": {"name": "r²SCAN", "program": "dft", "known_error": "On alloys and other crystals with few anions or none in our tests, it missed measured formation enthalpies by 0.05 eV per atom and volumes by 1.5% on average. Its competing phases and elements may have used any of our builds. Put on one zero, their energies agreed within 0.13 meV per atom in nine of ten, but about one magnetic run in fifty ended in another state."}, "notes": ["A learned potential took the relaxation's first steps, and DFT finished it. No distortion of lower symmetry was looked for, except any that an order of spins or orbitals brings, so the crystal may be unstable against one.", "The values with spin–orbit coupling rest on a further run, with no atom moved. All the others leave it out.", "The hull is built from a list of measured and predicted phases of these elements, in the same method. Most of those were relaxed by a learned potential and then loosely by DFT, which in a few left the potential's cell as it was.", "In our tests the cohesive energies of 22 transition metals missed by 0.4 eV per atom on average, and a compound carries its elements' errors in proportion.", "The states at the Fermi level are averaged over about 0.1 eV.", "A label such as Y1 counts that element's sites, in the structure's order.", "The formation energy is relative to hcp Y (ferromagnetic in r²SCAN, unlike the real metal; the moments lower that metal by about 40 meV per Y atom), fcc Ir, tetragonal In and diamond Ge.", "Our list of phases has no other structure of this formula, so none was compared."], "values": {"formation_energy_eV_per_atom": -0.93, "energy_above_hull_meV_per_atom": 17, "cohesive_energy_eV_per_atom": 5.35, "band_gap_eV": 0.0, "states_at_fermi_level_per_eV_per_atom": 0.51, "unenhanced_sommerfeld_coefficient_mJ_per_K2_per_mol_of_atoms": 1.21, "density_g_per_cm3": 8.45, "volume_Å3_per_atom": 20.47, "magnetic_order": "none", "formation_energy_with_spin_orbit_eV_per_atom": -0.927, "band_gap_with_spin_orbit_eV": 0.0, "states_at_fermi_level_with_spin_orbit_per_eV_per_atom": 0.51, "dimensions_of_bonding": 3, "is_polar": false, "nearest_neighbours_Å": {"Ir–Ge": 2.49, "In–Ge": 2.85, "Y–Ge": 2.93}, "neighbours": {"Y1": "5 Ge (1 at 2.93, 2 at 2.94 and 2 at 3.05 Å), 3 Ir (1 at 3.15 and 2 at 3.36 Å), 2 In at 3.38 Å and 5 Y at 3.58 to 3.80 Å", "Y2": "6 Ge (2 at 2.96, 2 at 3.08 and 2 at 3.15 Å), 3 Ir (1 at 3.07 and 2 at 3.13 Å), 2 In at 3.40 Å and 4 Y at 3.56 to 3.80 Å [1 more Ge at 3.56 Å]", "Ir": "4 Ge (2 at 2.49, 1 at 2.51 and 1 at 2.54 Å), 6 Y at 3.07 to 3.36 Å and 2 Ir at 3.12 Å", "In": "4 Ge (2 at 2.85 and 2 at 3.14 Å) and 8 Y (4 at 3.38 and 4 at 3.40 Å)", "Ge1": "1 Ir at 2.51 Å, 1 Ge at 2.54 Å (Ir–Ge–Ge 118°), 1 In at 2.85 Å and 6 Y (2 at 2.94, 2 at 2.96 and 2 at 3.15 Å)", "Ge2": "3 Ir (2 at 2.49 and 1 at 2.54 Å), 5 Y (1 at 2.93, 2 at 3.05 and 2 at 3.08 Å) and 1 In at 3.14 Å [1 more Y at 3.56 Å]"}, "lowest_mixture_of_other_formulas": [{"formula": "Y2IrGe2", "space_group": "C2/m", "share_of_atoms": 0.606, "formation_energy_eV_per_atom": -1.018, "structure_is_from": "Alexandria"}, {"formula": "Y3IrIn3Ge2", "space_group": "P-62m", "share_of_atoms": 0.273, "formation_energy_eV_per_atom": -0.823, "structure_is_from": "Alexandria"}, {"formula": "YIrGe2", "space_group": "Immm", "share_of_atoms": 0.121, "formation_energy_eV_per_atom": -0.875, "structure_is_from": "the Materials Project"}], "energy_above_that_mixture_meV_per_atom": 17}, "structure": {"cell": {"a": 15.726, "b": 4.273, "c": 7.002, "beta": 106.84}, "sites": [["Y", "4i", 0.3454, 0, 0.0697], ["Y", "4i", 0.4131, 0, 0.6159], ["Ir", "4i", 0.2194, 0, 0.6288], ["In", "2a", 0, 0, 0], ["Ge", "4i", 0.0644, 0, 0.6589], ["Ge", "4i", 0.2006, 0, 0.2559]], "relaxed_in": "r²SCAN", "before_relaxation": {"source": "a guess, made by putting other elements into another crystal's structure, and relaxing or resizing it with learned potentials", "space_group": "C2/m", "cell": {"a": 15.702, "b": 4.29, "c": 7.067, "beta": 107.58}, "sites": [["Y", "4i", 0.3455, 0, 0.0712], ["Y", "4i", 0.412, 0, 0.6139], ["Ir", "4i", 0.2206, 0, 0.6265], ["In", "2a", 0, 0, 0], ["Ge", "4i", 0.0652, 0, 0.6571], ["Ge", "4i", 0.2001, 0, 0.2545]]}}, "notes_on_the_results": {"notes": ["The relaxed crystal is itself among the listed phases, one built by analogy with a form of Dy₄Ni₂InGe₄.", "No lower state came from starting with parallel or opposed spins."]}, "run_times": {"relaxation_and_ground_state": ["The learned potential PET-MAD, first guess at the structure, which DFT may not use (11 atoms): 17 s on 4 vCPUs (AMD EPYC).", "r²SCAN single point, 3 runs (11 atoms): from 17 s (160 k-points, light settings) to 27 s (48 k-points, spin-polarised) on 4 vCPUs (AMD EPYC), summing to 63 s.", "r²SCAN single point, 9 runs: from 10 s (11 atoms, 160 k-points, spin-polarised, light settings) to 34 s (22 atoms, 98 k-points, spin-polarised, light settings) on 16 vCPUs (AMD EPYC), summing to 3.0 min.", "r²SCAN relaxation (11 atoms, 200 k-points, 6 steps): 17 s on 16 vCPUs (AMD EPYC).", "r²SCAN single point with band energies (11 atoms, 200 k-points, bands at 282 k-points): 19 s on 16 vCPUs (AMD EPYC).", "r²SCAN single point with density of states (11 atoms, 80 k-points, 640-point k-mesh for the density of states): 15 s on 16 vCPUs (AMD EPYC).", "r²SCAN+SOC single point with density of states (11 atoms, 80 k-points, 640-point k-mesh for the density of states): 47 s on 16 vCPUs (AMD EPYC).", "Together these used 80 vCPU-minutes."]}}